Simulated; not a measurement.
{"formula": "Ca8Mg2Ni", "space_group": "C2/m", "property": "electric field gradients and quadrupole couplings", "method": {"name": "r²SCAN", "program": "our DFT code", "known_error": "In our tests on 74 crystals, none a known magnet or with a U, 83 quadrupole couplings lay typically 10% from the measured ones, but small ones can be far off, and in four salts with nearly degenerate d orbitals Fe's Mössbauer splittings were mostly 1.6 to 3 times too large."}, "notes": ["The gradients are for atoms at rest. Vzz is the tensor's principal value of largest size. A coupling is the size of eQVzz/h, for the isotope's tabulated quadrupole moment Q (Stone, IAEA, INDC(NDS)-0833, 2021). A site's number counts its element's sites in the structure's order.", "The gradient at Ni is less sure than the known error says. In our repeats of gradients over 0.3 × 10²¹ V/m² that passed our other checks, our DFT code's and VASP's sizes differed by over a quarter at 17 of 48 sites of Ni and 12 of 44 of Ir, against 4% of all others.", "The gradients are those of the magnetic state, whose order, uneven filling of the orbitals or slight distortion can give a site a gradient or an asymmetry that the structure's symmetry forbids. Where it makes a site's atoms differ, the largest is given. An NQR line leaves out the hyperfine field of that order, which would split it."], "caution": "Some of these results are doubtful; see the notes after them.", "structure": {"cell": {"a": 19.047, "b": 5.814, "c": 7.21, "beta": 110.61}, "sites": [["Ca", "4i", 0.0918, 0, 0.4034], ["Ca", "4i", 0.1367, 0, 0.9436], ["Ca", "4i", 0.2943, 0, 0.7258], ["Ca", "4i", 0.4867, 0, 0.2178], ["Mg", "4i", 0.3188, 0, 0.282], ["Ni", "2a", 0, 0, 0]], "relaxed_in": "r²SCAN", "starting_structure": "a calculated one from the Alexandria database"}, "values": {"sites": {"Ca1": {"Vzz_1e21_V_per_m2": -1.08, "asymmetry": 0.25, "isotope": "43Ca", "quadrupole_coupling_size_MHz": 1.06, "highest_NQR_line_MHz": 0.226}, "Ca2": {"Vzz_1e21_V_per_m2": -1.37, "asymmetry": 0.64, "isotope": "43Ca", "quadrupole_coupling_size_MHz": 1.35, "highest_NQR_line_MHz": 0.276}, "Ca3": {"Vzz_1e21_V_per_m2": 0.4, "asymmetry": 0.38, "isotope": "43Ca", "quadrupole_coupling_size_MHz": 0.392, "highest_NQR_line_MHz": 0.083}, "Ca4": {"Vzz_1e21_V_per_m2": -0.93, "asymmetry": 0.83, "isotope": "43Ca", "quadrupole_coupling_size_MHz": 0.914, "highest_NQR_line_MHz": 0.181}, "Mg": {"Vzz_1e21_V_per_m2": -0.47, "asymmetry": 0.4, "Vzz_axis": "along b", "isotope": "25Mg", "quadrupole_coupling_size_MHz": 2.26, "highest_NQR_line_MHz": 0.658}, "Ni": {"Vzz_1e21_V_per_m2": -5.59, "asymmetry": 0.29, "isotope": "61Ni", "quadrupole_coupling_size_MHz": 21.9, "highest_NQR_line_MHz": 11.1}}}, "ground_state": {"method": "r²SCAN", "program": "our DFT code", "energy_above_hull_meV_per_atom": 69, "magnetic_order": "ferrimagnetic", "kind_of_order_is_decided_in_this_method": false}, "notes_on_the_results": {"notes": ["At Ca1, Ca2, Ca3, Ca4 and Ni, a coarser mesh of k-points may change the gradient by up to a quarter, or by 0.04 × 10²¹ V/m² where it is small.", "Where the asymmetry is near 1, Vzz's sign and axis say little.", "The remaining notes are on the crystal's structure and ground state.", "The magnetic order is undecided, since the lowest states are too close to rank with confidence. DFT often gives a metal weak moments that the real one lacks, so this one's may not be real."]}, "run_times": {"this_property": ["Our DFT code, r²SCAN single point with electric field gradients, 2 runs (11 atoms, spin-polarised): 1.7 min (243 k-points) and 4.0 min (540 k-points) on 16 vCPUs (AMD EPYC)."]}}